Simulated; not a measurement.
{"formula": "Ni3Sb", "space_group": "Pmmn", "property": "pair of antisites", "of": {"defect": "Ni and Sb on each other's sites", "charge": 0}, "method": {"name": "r²SCAN supercell, relaxed in a fixed cell", "program": "dft", "known_error": "It wasn't checked against measurement; in our tests larger cells changed it by up to 0.52 eV, and may change it by more where the two atoms aren't neighbours or leave their sites."}, "notes": ["Two nearby atoms of unlike elements, from among Ni and Sb, were exchanged in a supercell of 64 atoms that repeats every 10.0 Å, and all atoms were relaxed in the fixed cell.", "An element's sites are numbered in the order in which the structure lists them.", "The values leave out spin–orbit coupling.", "The remaining notes are on the crystal's structure and ground state.", "A real form can lie above another if it is made at high pressure or temperature. DFT can also misrank two forms, as r²SCAN puts rutile above anatase, and hcp Co above bcc."], "caution": "The crystal's structure or ground state is in some doubt; see the notes after the results.", "values": {"energy_to_exchange_two_nearby_atoms_eV": 1.99}, "structure": {"origin_choice": 2, "cell": {"a": 4.244, "b": 5.274, "c": 4.479}, "sites": [["Ni", "2a", 0.25, 0.25, 0.1844], ["Ni", "4e", 0.25, 0.0005, 0.6727], ["Sb", "2b", 0.25, 0.75, 0.1787]], "relaxed_in": "r²SCAN", "starting_structure": "a measured one from the Crystallography Open Database"}, "ground_state": {"method": "r²SCAN", "program": "dft", "energy_above_hull_meV_per_atom": 27, "magnetic_order": "none"}, "notes_on_the_results": {"notes": ["The cheapest pair is Ni2–Sb (2.58 Å), whose exchange takes 1.99 eV.", "The mean distance to the atoms that were nearest to each site goes from 2.60 to 2.72 Å with Sb on Ni2's site (9 Ni and 3 Sb, which end at 2.37 to 3.17 Å) and from 2.61 to 2.57 Å with Ni on Sb's site (11 Ni and 1 Sb, which end at 2.33 to 2.85 Å). Those atoms are each site's nearest before the swap, and needn't be so afterwards. The distances that shorten by 0.4 Å or more, to under 3.6 Å, are 2 Ni–Sb from 3.72 to 3.21 Å. One Sb atom moves by 0.6 Å.", "A learned potential (PET-OMat) gave DFT its first guesses, and found no other low minimum by pushing the atoms around this pair, leaving aside any in which it goes back. Also relaxed: Ni1–Sb (2.64 Å), 0.29 eV higher; Ni1–Sb (2.67 Å), 0.60 eV higher; Ni2–Sb (2.62 Å), 0.62 eV higher. That comparison is only on the relaxation's coarser k-points.", "The remaining notes are on the crystal's structure and ground state.", "Another structure of this formula, one built by analogy with a form of Pt₃Sb, in space group I4/mmm, lies 7 meV per atom below the crystal."]}, "run_times": {"this_property": ["The learned potential PET-OMat, relaxations of a supercell with an antisite pair (64 atoms, 4 defect positions): 28 s on 16 vCPUs (AMD EPYC).", "r²SCAN relaxation in a fixed cell, 5 runs (64 atoms, 3×3×3 k-mesh): from 65 s (4 steps) to 97 s (5 steps) on 16 vCPUs (AMD EPYC), summing to 6.3 min.", "r²SCAN single point, 6 runs: from 10 s (8 atoms, 1,728 k-points) to 5.3 min (64 atoms, 6×6×6 k-mesh) on 16 vCPUs (AMD EPYC), summing to 17 min.", "r²SCAN single point (8 atoms, 216 k-points): 10 s on 4 vCPUs (AMD EPYC).", "Together these used 6.5 vCPU-hours.", "Its runs, timed or not, include those on the perfect crystal."]}}